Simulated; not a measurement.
{"formula": "SrTeSe2", "space_group": "Pm", "property": "second-order optical susceptibility", "method": {"name": "r²SCAN perturbation theory to third order, for the electrons at low frequency with the ions held, on the structure from r²SCAN+rVV10", "program": "The DFT code, with our own scripts for the figures over directions", "known_error": "In our tests on CdTe, ZnGeP₂, GaAs and ZnO, whose gaps in r²SCAN are under 1.5 eV, the largest entries were 1.2, 1.2, 1.35 and 3.2 times those measured with infrared light (ZnO's by Zu et al., arXiv:2304.14532), and a smaller entry was far rougher."}, "notes": ["The response has local fields but no excitons, and keeps r²SCAN's own gap, which is about 0.6 eV on its k-mesh, though a mesh can miss the band edges.", "d is half of χ⁽²⁾, in Voigt's notation with x along a, y along b and z normal to both. Symmetry, and Kleinman's at low frequency, gives the entries that aren't listed, and all change sign in the inverted crystal.", "A powder's d is Kurtz and Perry's root mean square over orientations, which ignores phase matching. The largest d is a size, without its sign.", "The values leave out spin–orbit coupling.", "The remaining notes are on the crystal's structure and ground state.", "Without spin–orbit coupling, a narrow gap in r²SCAN+rVV10 of a compound of Sb, Te, Hg or Tl can be too wide as well as too narrow.", "With spin–orbit coupling a gap in r²SCAN+rVV10 is usually too narrow, so it needn't be nearer the real one than the gap without."], "structure": {"cell": {"a": 4.434, "b": 7.746, "c": 7.077, "beta": 92.34}, "sites": [["Sr", "1a", 0, 0, 0], ["Sr", "1b", 0.0126, 0.5, 0.3013], ["Te", "1a", 0.2559, 0, 0.4734], ["Te", "1b", 0.3258, 0.5, 0.8731], ["Se", "2c", -0.0094, 0.25, 0.6492], ["Se", "2c", 0.5133, 0.2546, 0.1405]], "relaxed_in": "r²SCAN+rVV10", "starting_structure": "a calculated one from the Alexandria database"}, "values": {"powder_d_pm_per_V": 420, "largest_d_with_pump_and_harmonic_polarised_alike_pm_per_V": 695, "light_polarised_for_that_d": "at θ = 43° from z and φ = 94° from x", "d_pm_per_V": {"d33": -533, "d32": -475, "d11": -61.5, "d13": 58.3, "d31": 25.3, "d12": -1.08}, "refractive_indices_for_light_polarised": {"at θ = 83° from z and φ = 180° from x": 2.495, "at θ = 7° from z and φ = 0° from x": 3.534, "along b": 3.899}, "miller_ratio_pm_per_V": 0.383}, "ground_state": {"method": "r²SCAN+rVV10", "program": "dft", "energy_above_hull_meV_per_atom": 56, "magnetic_order": "none"}, "notes_on_the_results": {"notes": ["Miller's ratio is the powder's d over the cube of the mean linear susceptibility. The run bounds its own numerical error at 2.23 pm/V in an entry of d."]}, "run_times": {"this_property": ["r²SCAN DFPT Raman tensors and χ⁽²⁾ with their ground state (8 atoms, 60 k-points, 672-point k-mesh for the density and further k-points of its own for the field's response): 28 min on 16 vCPUs (Intel Xeon)."]}}